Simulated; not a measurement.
{"formula": "La3Ni2Sn7", "space_group": "Cmmm", "property": "electric field gradients and quadrupole couplings", "method": {"name": "r²SCAN", "program": "dft", "known_error": "In our tests on 74 crystals, 83 quadrupole couplings of various elements lay typically 10% from the measured ones, and within 25% four times in five, though small ones can be far off."}, "notes": ["Spin–orbit coupling is left out, which can move the gradients at and beside Sn. In our tests it moved some heavy elements' by next to nothing, and Bi's in Bi₂Se₃ by over half."], "caution": "Some of these results are doubtful; see the notes after them.", "values": {"sites": null}, "structure": {"cell": {"a": 4.621, "b": 27.708, "c": 4.645}, "sites": [["La", "2a", 0, 0, 0], ["La", "4j", 0, 0.3153, 0.5], ["Ni", "4i", 0, 0.1277, 0], ["Sn", "2c", 0.5, 0, 0.5], ["Sn", "4i", 0, 0.2183, 0], ["Sn", "4i", 0, 0.4101, 0], ["Sn", "4j", 0, 0.0898, 0.5]], "relaxed_in": "r²SCAN", "starting_structure": "a calculated one from the Materials Project"}, "ground_state": {"method": "r²SCAN", "program": "dft", "energy_above_hull_meV_per_atom": 0, "magnetic_order": "none"}, "notes_on_the_results": {"notes": ["The gradients are for atoms at rest. Vzz is the tensor's principal value of largest size, in 10²¹ V/m², and η its asymmetry. C_Q is the size of eQVzz/h, for ¹³⁹La, which has spin 7/2 and Q = +206 mb (Stone, IAEA, INDC(NDS)-0833, 2021). A site's number counts its element's sites in the structure's order. None is given as a value, since a gradient at La didn't settle.", "The gradient at La1 didn't settle, since its Vzz of about +0.43 changes by 0.21 on a coarser mesh of k-points.", "At La2, Vzz = +1.55 along c and η = 0.47, so ¹³⁹La has C_Q = 7.70 MHz and its highest NQR line at 1.61 MHz.", "Vzz at other sites: Ni −1.18, Sn1 +19.9, Sn2 +12.2, Sn3 +20.8, Sn4 +18.9.", "At another element's site that isn't called unsure, a coarser mesh of k-points may change the gradient by up to a quarter, or by 0.04 × 10²¹ V/m² where it is small."]}, "run_times": {"this_property": ["r²SCAN single point with electric field gradients, 2 runs (12 atoms): 15 s (432 k-points) and 24 s (630 k-points) on 16 vCPUs (AMD EPYC)."]}}